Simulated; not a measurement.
{"formula": "Fe2TiCl8", "space_group": "C2/m", "property": "relaxed structure and formation energy", "method": {"name": "r²SCAN+U+rVV10 (U = 2.5 eV on Fe and 1.4 eV on Ti)", "program": "dft", "known_error": "On oxides and halides with a U in our tests, it missed measured formation enthalpies by 0.03 eV per atom and volumes by 2% on average. Its competing phases and elements may have used any of our builds. Put on one zero, their energies agreed within 0.13 meV per atom in nine of ten, but about one magnetic run in fifty ended in another state."}, "notes": ["A learned potential took the relaxation's first steps, and DFT finished it. No distortion of lower symmetry was looked for, except any that an order of spins or orbitals brings, so the crystal may be unstable against one.", "The hull is built from a list of measured and predicted phases of these elements, in the same method. Most of those were relaxed by a learned potential and then loosely by DFT, which in a few left the potential's cell as it was.", "The energies of the metals with a U, and of O₂, F₂ and Cl₂, each have a shift that is fitted to measured formation enthalpies.", "A label such as Cl1 counts that element's sites, in the structure's order.", "The formation energy is relative to Fe's fitted energy, Ti's fitted energy and Cl₂'s fitted energy.", "Our list of phases has no other structure of this formula, so none was compared.", "Its gap is called direct or indirect in the zone of the magnetic cell, which is twice as large as the crystal's primitive cell and folds its bands.", "In our tests on five chlorides and bromides, the gap in r²SCAN with a U was up to 1.5 eV too narrow.", "r²SCAN+U+rVV10 can choose the wrong magnetic order, or give one to a crystal that really has none."], "caution": "Some of these results are doubtful; see the notes after them.", "values": {"formation_energy_eV_per_atom": -1.317, "energy_above_hull_meV_per_atom": 131, "band_gap_eV": 1.24, "gap_is_direct": false, "least_direct_gap_eV": 1.31, "density_g_per_cm3": 2.67, "volume_Å3_per_atom": 25.05, "magnetic_order": "antiferromagnetic", "kind_of_order_is_decided_in_this_method": true, "net_moment_μB_per_formula_unit": 0.0, "dimensions_of_bonding": 1, "is_polar": false, "nearest_neighbours_Å": {"Fe–Cl": 2.18, "Ti–Cl": 2.35}, "neighbours": {"Fe": "4 Cl (1 at 2.18, 1 at 2.34 and 2 at 2.39 Å) [FeCl₄ tetrahedron, angles 89 to 115°]", "Ti": "6 Cl (4 at 2.35 and 2 at 2.38 Å) [TiCl₆ octahedron]", "Cl1": "1 Fe at 2.34 Å and 1 Ti at 2.38 Å (Fe–Cl–Ti 124°)", "Cl2": "1 Fe at 2.18 Å", "Cl3": "1 Ti at 2.35 Å and 1 Fe at 2.39 Å (Ti–Cl–Fe 88°)"}, "shortest_distances_of_other_pairs_Å": {"Fe–Ti": 3.3}, "lowest_mixture_of_other_formulas": [{"formula": "FeCl2", "space_group": "C2/m", "share_of_atoms": 0.545, "formation_energy_eV_per_atom": -1.217, "structure_is_from": "the Materials Project"}, {"formula": "TiCl4", "space_group": "P2/c", "share_of_atoms": 0.455, "formation_energy_eV_per_atom": -1.724, "structure_is_by_analogy": true}], "energy_above_that_mixture_meV_per_atom": 131}, "structure": {"cell": {"a": 13.237, "b": 6.988, "c": 5.959, "beta": 89.22}, "sites": [["Fe", "4i", 0.1682, 0, 0.5864], ["Ti", "2a", 0, 0, 0], ["Cl", "4i", 0.156, 0, 0.1948], ["Cl", "4i", 0.3258, 0, 0.689], ["Cl", "8j", 0.0653, 0.2393, 0.7612]], "relaxed_in": "r²SCAN+U+rVV10 (U = 2.5 eV on Fe and 1.4 eV on Ti)", "before_relaxation": {"source": "a calculated one from the Alexandria database", "space_group": "C2/m", "cell": {"a": 11.984, "b": 9.471, "c": 5.93, "beta": 93.27}, "sites": [["Fe", "4i", 0.1824, 0, 0.65], ["Ti", "2a", 0, 0, 0], ["Cl", "4i", 0.1635, 0, 0.2613], ["Cl", "4i", 0.3583, 0, 0.742], ["Cl", "8j", 0.0853, 0.1847, 0.7869]]}}, "notes_on_the_results": {"notes": ["The crystal's relaxation moved far from the starting structure.", "Through its 4 Cl, Fe shares an edge with 1 Ti, and a corner with 1 Ti. Through its 6 Cl, Ti shares edges with 2 Fe, and corners with 2 Fe.", "The strongest bonds, judged by their lengths, form chains, and the shortest contact between those is Cl–Cl at 3.53 Å.", "The TiCl₄ in the mixture lies 19 meV per atom below a measured form, which is in space group P2_1/c (COD 2201249).", "Occupations of the d shells' natural orbitals, out of 1 for each spin, with U = 2.5 eV on Fe and 1.4 eV on Ti: Fe, majority 1.00 × 3, 0.99 × 2 and minority 0.94, 0.12, 0.10, 0.09, 0.04; Ti, 0.35, 0.34, 0.17, 0.16 × 2 in both spins.", "The electrons with a U may settle in several states, and this is the lowest that a search found in this cell."]}, "run_times": {"relaxation_and_ground_state": ["The learned potential PET-OMat, first guess at the structure, which DFT may not use (11 atoms): 10 s on 4 vCPUs (Intel Xeon).", "r²SCAN+U+rVV10 single point (11 atoms, 30 k-points, spin-polarised): 1.9 min on 4 vCPUs (Intel Xeon).", "r²SCAN+U+rVV10 single point, 3 runs (spin-polarised, light settings): from 26 s (11 atoms, 90 k-points) to 62 s (22 atoms, 48 k-points) on 16 vCPUs (Intel Xeon), summing to 2.0 min.", "r²SCAN+U+rVV10 search for the lowest filling of the orbitals, 2 runs (spin-polarised, light settings): 90 s (22 atoms, 9 k-points) and 4.5 min (11 atoms, 8 k-points) on 4 vCPUs (Intel Xeon).", "r²SCAN+U+rVV10 single point, 10 runs: from 15 s (11 atoms, 36 k-points, light settings) to 38 s (22 atoms, 12 k-points, spin-polarised, light settings) on 4 vCPUs (Intel Xeon), summing to 4.0 min.", "r²SCAN+U+rVV10 single point, 13 runs (spin-polarised, light settings): from 13 s (22 atoms, 16 k-points) to 99 s (22 atoms, 45 k-points) on 16 vCPUs (Intel Xeon), summing to 6.2 min.", "r²SCAN+U+rVV10 relaxation, 4 runs (spin-polarised): from 12 s (11 atoms, 160 k-points, 2 steps) to 31 s (22 atoms, 80 k-points, 2 steps) on 16 vCPUs, summing to 80 s.", "r²SCAN+U+rVV10 single point with band energies, 3 runs (22 atoms, 80 k-points, spin-polarised): from 49 s (bands at 37 k-points) to 63 s (bands at 56 k-points) on 16 vCPUs (Intel Xeon), summing to 2.7 min.", "Together these used 4.1 vCPU-hours."]}}